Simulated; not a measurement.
{"formula": "CsCrGe2Cl8", "space_group": "P-3", "property": "Bader charges", "method": {"name": "r²SCAN+U+rVV10 (U = 1 eV on Cr), with Bader's analysis of the density", "program": "our DFT code", "known_error": "In our tests on over 100 crystals, our DFT code's and VASP's mean charges of an element differed by 0.01 e in the median, and by about 0.3 e at most, in perchlorates, where our DFT code's match a calculation with all the electrons."}, "notes": ["A Bader charge is not an oxidation state: in a salt it's usually smaller, and in an alloy it also counts how the atoms share the space.", "Our own script averages the atoms' charges, and gives any maximum of the density on a bond between two like atoms of a non-metal or metalloid to those atoms.", "The remaining notes are on the crystal's structure and ground state.", "In our tests on five chlorides and bromides, the gap in r²SCAN with a U was up to 1.5 eV too narrow.", "r²SCAN+U+rVV10 can choose the wrong magnetic order, or give one to a crystal that really has none."], "caution": "The crystal's structure or ground state is in some doubt; see the notes after the results.", "structure": {"cell": {"a": 6.53, "c": 8.628}, "sites": [["Cs", "1a", 0, 0, 0], ["Cr", "1b", 0, 0, 0.5], ["Ge", "2d", "1/3", "2/3", 0.344], ["Cl", "2d", "1/3", "2/3", 0.0811], ["Cl", "6g", 0.0725, 0.3228, 0.6587]], "relaxed_in": "r²SCAN+U+rVV10 (U = 1 eV on Cr)", "starting_structure": "a calculated one from the Alexandria database"}, "values": {"mean_charges_e": {"Cs": 0.89, "Cr": 1.65, "Ge": 1.19, "Cl": -0.62}, "mean_basin_volumes_Å3": {"Cs": 37.0, "Cr": 9.0, "Ge": 18.2, "Cl": 29.5}}, "ground_state": {"method": "r²SCAN+U+rVV10", "program": "our DFT code", "energy_above_hull_meV_per_atom": 35, "magnetic_order": "ferromagnetic", "kind_of_order_is_decided_in_this_method": false}, "notes_on_the_results": {"notes": ["The remaining notes are on the crystal's structure and ground state.", "The magnetic order is undecided, since the lowest states are too close to rank with confidence.", "The gap depends on the order: in r²SCAN+U+rVV10 and on the same k-points, another state, with opposed spins and no net moment, has a gap that is 0.11 eV wider."]}, "run_times": {"this_property": ["Our DFT code, r²SCAN+U+rVV10 single point with Bader charges (12 atoms, 144 k-points, spin-polarised): 28 s on 16 vCPUs (Intel Xeon)."]}}